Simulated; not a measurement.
{"formula": "Cu2Fe3V(PO4)6", "space_group": "P1", "property": "band gap and magnetic moments under pressure", "method": {"name": "r²SCAN+U (U = 2.5 eV on Fe and 1 eV on V), from cells of slightly less and more volume with the shape and atoms relaxed, at 0 K", "program": "dft", "known_error": "In our tests of r²SCAN on nine mostly stiff crystals without moments, the gap's dE/d ln V was on average 1.0 eV from the measured one and its dE/dP 7 meV per GPa, though a soft crystal's error per GPa can be many times that, and those tests say nothing of a magnet's slopes."}, "notes": ["The remaining notes are on the crystal's structure and ground state.", "r²SCAN binds monovalent Cu in oxides too weakly against divalent Cu and the metal, by about 0.1 eV for each Cu atom in our test against measurement. So it makes Cu₂O unstable against CuO and Cu, though the real one is stable.", "r²SCAN+U can choose the wrong magnetic order, or give one to a crystal that really has none."], "caution": "Some of these results are doubtful; see the notes after them.", "structure": {"cell": {"a": 8.277, "b": 8.281, "c": 8.544, "alpha": 117.94, "beta": 92.34, "gamma": 118.22}, "sites": [["Cu", "1a", 0, 0, 0], ["Cu", "1a", 0.4955, 0.0005, 0.497], ["Fe", "1a", 0.3627, 0.2908, 0.6463], ["Fe", "1a", 0.639, 0.7083, 0.3466], ["Fe", "1a", 0.8576, 0.2905, 0.1474], ["V", "1a", 0.1398, 0.7034, 0.8441], ["P", "1a", 0.0553, 0.7857, 0.5305], ["P", "1a", 0.2475, 0.4792, 0.0332], ["P", "1a", 0.4513, 0.2001, 0.2422], ["P", "1a", 0.5469, 0.792, 0.7457], ["P", "1a", 0.758, 0.5242, 0.9657], ["P", "1a", 0.9448, 0.2074, 0.4646], ["O", "1a", 0.0226, 0.5688, 0.3864], ["O", "1a", 0.0823, 0.8229, 0.73], ["O", "1a", 0.0849, 0.299, 0.0507], ["O", "1a", 0.1046, 0.1897, 0.5259], ["O", "1a", 0.17, 0.5876, 0.967], ["O", "1a", 0.2495, 0.0162, 0.0771], ["O", "1a", 0.2536, 0.9685, 0.551], ["O", "1a", 0.3192, 0.3714, 0.886], ["O", "1a", 0.3749, 0.7965, 0.8177], ["O", "1a", 0.4008, 0.6729, 0.2246], ["O", "1a", 0.4428, 0.1671, 0.4063], ["O", "1a", 0.4824, 0.4183, 0.2986], ["O", "1a", 0.5073, 0.5684, 0.6726], ["O", "1a", 0.542, 0.8328, 0.5887], ["O", "1a", 0.6, 0.3382, 0.7741], ["O", "1a", 0.606, 0.1722, 0.1705], ["O", "1a", 0.7027, 0.6572, 0.1178], ["O", "1a", 0.7413, 0.9664, 0.9101], ["O", "1a", 0.745, 0.0422, 0.4563], ["O", "1a", 0.842, 0.4274, 0.0259], ["O", "1a", 0.8867, 0.8043, 0.4934], ["O", "1a", 0.9188, 0.6963, 0.9298], ["O", "1a", 0.9365, 0.1773, 0.2748], ["O", "1a", 0.9938, 0.4417, 0.6242]], "relaxed_in": "r²SCAN+U (U = 2.5 eV on Fe and 1 eV on V)", "starting_structure": "a calculated one from the Materials Project"}, "values": {"gap_slope_with_pressure_meV_per_GPa": -1.1, "gap_slope_with_log_volume_eV": 0.13, "least_direct_gap_slope_with_log_volume_eV": null, "log_moment_slope_with_log_volume": 0.02, "hydrostatic_bulk_modulus_GPa": 123}, "ground_state": {"method": "r²SCAN+U", "program": "dft", "energy_above_hull_meV_per_atom": 50, "band_gap_eV": 0.68, "magnetic_order": "ferrimagnetic"}, "notes_on_the_results": {"notes": ["With 2% less and more volume (steps of 0.02 in ln V), and the shape and atoms relaxed, in the same magnetic order, the pressure changes by +2.52 and −2.38 GPa, which is a bulk modulus of 123 GPa. Each 1% of volume changes a by 0.35%, b by 0.35% and c by 0.31%, and the angles too.", "The r²SCAN+U gap changes by −2 meV when squeezed and by +4 meV when stretched, so dE/d ln V is 0.13 eV and dE/dP is −1.1 meV per GPa.", "The least direct gap changes by −51 meV when squeezed and by +33 meV when stretched. Those make no single slope. The squeezed side alone gives a dE/d ln V of 2.55 eV and the stretched side 1.65, and neither counts as a result.", "The integral of the spin density's size, which is 0.46 μB per atom, changes by −0.05% when squeezed and by +0.03% when stretched, so d ln m/d ln V is 0.02. The net moment doesn't change.", "A slope of under 1 eV in the volume is within the method's error, so even its sign is unsure.", "The remaining notes are on the crystal's structure and ground state.", "The crystal's relaxation began in space group R3 with 36 atoms in the primitive cell, and didn't keep that symmetry.", "The crystal has moments on Cu, which has no U, and in our tests on such compounds the gap in r²SCAN+U was typically a third of HSE06's."]}, "run_times": {"this_property": ["r²SCAN+U relaxation in a fixed cell, 11 runs (36 atoms, 5×5×5 k-mesh, spin-polarised): from 3.6 min (1 step) to 18 min (7 steps) on 16 vCPUs (Intel Xeon), summing to 2.2 h.", "r²SCAN+U single point with band energies, 3 runs (36 atoms, 5×5×5 k-mesh, spin-polarised): from 2.0 min (bands at 50 k-points) to 5.6 min (bands at 51 k-points) on 16 vCPUs, summing to 9.7 min.", "Together these used 38 vCPU-hours."]}}